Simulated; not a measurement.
{"formula": "LiCdBO3", "space_group": "P-6", "property": "second-order optical susceptibility", "method": {"name": "r²SCAN perturbation theory to third order, for the electrons at low frequency with the ions held", "program": "The DFT code, with our own scripts for the figures over directions", "known_error": "In our tests on 17 crystals with gaps over 1.5 eV in r²SCAN, a main entry was typically 15% from the one measured with infrared light and at worst 3 times it, in NaNO₂, and small entries were far rougher."}, "notes": ["The response has local fields but no excitons, and keeps r²SCAN's own gap, which is about 2.8 eV on its k-mesh, though a mesh can miss the band edges.", "d is half of χ⁽²⁾, in Voigt's notation with x along a and z along c. Symmetry, and Kleinman's at low frequency, gives the entries that aren't listed, and all change sign in the inverted crystal.", "A powder's d is Kurtz and Perry's root mean square over orientations, which ignores phase matching. The largest d is a size, without its sign.", "Miller's ratio is the powder's d over the cube of the mean linear susceptibility.", "The remaining notes are on the crystal's structure and ground state.", "The gap in r²SCAN is typically 20 to 30% too narrow, by our tests."], "values": {"powder_d_pm_per_V": 2.25, "largest_d_with_pump_and_harmonic_polarised_alike_pm_per_V": 3.26, "light_polarised_for_that_d": "at θ = 90° from z and φ = 9° from x", "d_pm_per_V": {"d11": 2.88, "d22": -1.52}, "refractive_indices_for_light_polarised": {"across c": 1.797, "along c": 1.726}, "miller_ratio_pm_per_V": 0.227}, "structure": {"cell": {"a": 8.312, "c": 3.255}, "sites": [["Li", "3j", 0.3832, 0.0413, 0], ["Cd", "3k", 0.0302, 0.7027, 0.5], ["B", "1a", 0, 0, 0], ["B", "1c", "1/3", "2/3", 0], ["B", "1f", "2/3", "1/3", 0.5], ["O", "3j", 0.1915, 0.1055, 0], ["O", "3j", 0.2276, 0.4755, 0], ["O", "3k", 0.5402, 0.1446, 0.5]], "relaxed_in": "r²SCAN", "starting_structure": "a measured one from the Crystallography Open Database"}, "ground_state": {"method": "r²SCAN", "program": "dft", "energy_above_hull_meV_per_atom": 0, "magnetic_order": "none"}, "run_times": {"this_property": ["r²SCAN DFPT Raman tensors and χ⁽²⁾ with their ground state (18 atoms, 20 k-points, 72-point k-mesh for the density and further k-points of its own for the field's response): 58 s on 16 vCPUs (AMD EPYC)."]}}